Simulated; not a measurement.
{"formula": "SrScSi4", "space_group": "Pbam", "property": "electric field gradients and quadrupole couplings", "method": {"name": "r²SCAN", "program": "dft", "known_error": "In our tests on 74 crystals, 83 quadrupole couplings of various elements lay typically 10% from the measured ones, and within 25% four times in five, though small ones can be far off."}, "notes": ["The gradients are for atoms at rest. Vzz is the tensor's principal value of largest size. A coupling is the size of eQVzz/h, for the isotope's tabulated quadrupole moment Q (Stone, IAEA, INDC(NDS)-0833, 2021). A site's number counts its element's sites in the structure's order."], "caution": "Some of these results are doubtful; see the notes after them.", "structure": {"cell": {"a": 7.782, "b": 15.262, "c": 4.087}, "sites": [["Sr", "4g", 0.1209, 0.1524, 0], ["Sc", "4g", 0.1277, 0.4134, 0], ["Si", "4h", 0.0286, 0.6927, 0.5], ["Si", "4h", 0.128, 0.9558, 0.5], ["Si", "4h", 0.1234, 0.5454, 0.5], ["Si", "4h", 0.2263, 0.8076, 0.5]], "relaxed_in": "r²SCAN", "starting_structure": "a calculated one from the Alexandria database"}, "values": {"sites": {"Sr": {"Vzz_1e21_V_per_m2": 0.46, "asymmetry": 0.02, "isotope": "87Sr", "quadrupole_coupling_size_MHz": 3.39, "highest_NQR_line_MHz": 0.565}, "Sc": {"Vzz_1e21_V_per_m2": -0.81, "asymmetry": 0.11, "Vzz_axis": "at 46° to its shortest bond (to Si)", "isotope": "45Sc", "quadrupole_coupling_size_MHz": 4.33, "highest_NQR_line_MHz": 0.927}, "Si1": {"Vzz_1e21_V_per_m2": 2.36, "asymmetry": 0.97}, "Si2": {"Vzz_1e21_V_per_m2": 2.95, "asymmetry": 0.98}, "Si3": {"Vzz_1e21_V_per_m2": -2.1, "asymmetry": 0.14}, "Si4": {"Vzz_1e21_V_per_m2": 2.46, "asymmetry": 0.86}}}, "ground_state": {"method": "r²SCAN", "program": "dft", "energy_above_hull_meV_per_atom": 103, "magnetic_order": "none"}, "notes_on_the_results": {"notes": ["Among the atoms of Sc, Vzz lies along 2 different directions.", "At Sr, Si1, Si2, Si3 and Si4, a coarser mesh of k-points may change the gradient by up to a quarter, or by 0.04 × 10²¹ V/m² where it is small.", "Where the asymmetry is near 1, Vzz's sign and axis say little."]}, "run_times": {"this_property": ["r²SCAN single point with electric field gradients, 2 runs (24 atoms): 20 s (396 k-points) and 22 s (210 k-points) on 16 vCPUs (Intel Xeon)."]}}